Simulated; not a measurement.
{"formula": "Ca2Ir2GaAl", "space_group": "Ibam", "property": "electric field gradients and quadrupole couplings", "method": {"name": "r²SCAN", "program": "dft", "known_error": "In our tests on 74 crystals, 83 quadrupole couplings of various elements lay typically 10% from the measured ones, and within 25% four times in five, though small ones can be far off."}, "notes": ["Spin–orbit coupling is left out, which can move the gradients at and beside Ir. In our tests it moved some heavy elements' by next to nothing, and Bi's in Bi₂Se₃ by over half."], "caution": "Some of these results are doubtful; see the notes after them.", "structure": {"cell": {"a": 5.893, "b": 13.974, "c": 5.908}, "sites": [["Ca", "8j", 0.2461, 0.1743, 0], ["Ir", "8j", 0.2437, 0.4002, 0], ["Ga", "4a", 0, 0, 0.25], ["Al", "4b", 0.5, 0, 0.25]], "relaxed_in": "r²SCAN", "starting_structure": "a calculated one from the Alexandria database"}, "values": {"sites": null}, "ground_state": {"method": "r²SCAN", "program": "dft", "energy_above_hull_meV_per_atom": 63, "magnetic_order": "none"}, "notes_on_the_results": {"notes": ["The gradients are for atoms at rest. Vzz is the tensor's principal value of largest size, in 10²¹ V/m², and η its asymmetry. C_Q is the size of eQVzz/h, for ¹⁹¹Ir, which has spin 3/2 and Q = +816 mb (Stone, IAEA, INDC(NDS)-0833, 2021). None is given as a value, since a gradient at Ir didn't settle.", "The gradient at Ir didn't settle, since its Vzz of about +3.60 changes by 1.14 on a coarser mesh of k-points.", "Vzz at other sites: Ca +0.74, Ga −2.88, Al −1.04.", "At another element's site that isn't called unsure, a coarser mesh of k-points may change the gradient by up to a quarter, or by 0.04 × 10²¹ V/m² where it is small."]}, "run_times": {"this_property": ["r²SCAN single point with electric field gradients, 2 runs (12 atoms, 800 eV cutoff): 39 s (432 k-points) and 69 s (864 k-points) on 16 vCPUs (AMD EPYC)."]}}